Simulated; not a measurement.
{"property": "core-level binding energies and their shifts (XPS)", "surface": "Ru(0001), with a full layer of H in fcc hollows", "species": "CF3COOH (trifluoroacetic acid), after a reaction on the surface. It has become C2H2F3O2 (with H from the slab, bonded to the surface's Ru). Within the slab 3 Ru–H bonds opened.", "structure_from": "r²SCAN+rVV10 in our DFT code relaxed it, after a search with a learned potential. That search was for the whole adsorbate and met this product on the way, so other products may lie lower, and the barrier to it wasn't calculated. In that functional it lies at -0.58 eV from the clean slab and the free adsorbate.", "series": ["Core levels of the products of the adsorption of the carboxylic acids, RCOOH, on Ru(0001), with a full layer of H in fcc hollows, changing the group R", "Core levels of the products of the adsorption of CF3COOH on Ru(0001), changing how the surface is ended"], "slab": "The slab was cut from the bulk crystal, with 4 atomic layers. The lowest 2 are held at the bulk's places. Here its cell has 64 Ru, 17 H, 2 O, 2 C and 3 F in all, on 1.01 nm², which makes 0.99 of the added species per nm².", "definition": "A binding energy is the energy that takes one electron out of that atom's core shell, with the other electrons relaxed and the nuclei held, as in the main line of an X-ray photoelectron spectrum (XPS). It counts from the Fermi level. For a shift from a gas, the clean face's work function is added. A shift is this line less the other, so that a positive one is a higher binding energy. Its initial-state part is the change in the depth of the shell's Kohn–Sham level without a hole, and its final-state part is the rest, which is negative where the hole is better screened. Satellites, multiplets and vibrations are left out.", "method": "Plane-wave PAW DFT in VASP 6.6.1, in r²SCAN, RPBE and PBEsol, all on that one structure, with a cutoff of 450 eV, real-space projectors, Gaussian smearing of 0.15 eV, a shifted 3×3 mesh, and the Coulomb kernel cut off across the vacuum. The PAW files are Ru, H, O, C and F. Each energy is the difference of two self-consistent total energies, with and without the hole (ΔSCF). The hole is spherical and has no spin, and the rest of the core is frozen. The runs have no spin. The electron goes to the Fermi level. Our own classical correction, for a charge and its mirror image with the calculated dipole, takes out the repulsion of the hole's periodic images. Charges are Bader's, from critic2, and count the hole's own. They're only a rough guide to a shift, since a hole makes its atom's basin swell, and the border between two atoms of one element moves easily. So a species' gain of Bader electrons overstates what the hole draws from the slab, most of all where its atom is bonded to the surface. A bond here is a distance within about 0.4 Å of the sum of two covalent radii.", "scale": "The calculation gives only differences, so each functional is made to match one measured line of each element, which no shift depends on: O 1s at 539.9 eV in H2O gas (as given by Ozaki et al., 2016); F 1s at 694.31 eV in HF gas (as given by Beach, 1985); C 1s at 290.84 eV in CH4 gas (as given by Wang and Chong, 2025); Ru 3d5/2 at 280 eV from the Fermi level in ruthenium (as given by the X-Ray Data Booklet).", "known_errors": "Our lab check was on faces of metals, clean and with atoms or small molecules. r²SCAN missed 19 measured shifts of the substrate's own top atoms by 0.07 eV on average, or 20% of their mean size (RPBE by 0.06 eV and PBEsol by 0.06 eV), and by 0.1 at most, and had the right sign in 15 of the 15 of 0.2 eV or more. It missed 34 binding energies by 0.20 eV on average, or 0.05% (RPBE by 0.26 eV and PBEsol by 0.27 eV), and by 0.7 at most. In a change of those from one species or surface to another it missed by 0.29 eV, or 23% of the changes' mean size. That met our own marks. It had no case like this one, with such a species on this sort of substrate, so these values' errors may be larger. On the molecules by which we chose the PAW files, r²SCAN's shifts differed on average from those of all-electron PySCF, whose whole core relaxes, by 0.03 eV for O (2%; 8 molecules; 0.05 eV in the final-state part alone), 0.03 eV for F (3%; 8 molecules; 0.01 eV in the final-state part alone), 0.05 eV for C (1%; 10 molecules; 0.03 eV in the final-state part alone) and 0.34 eV for Ru (5%; 3 molecules; 0.07 eV in the final-state part alone). In tests on Al, Cu or Ru, a line moved by 0.02 eV on average and 0.07 at most with the holes twice as far apart, at the same coverage (6 holes, in PBEsol); by 0.01 eV on average and 0.02 at most with a finer k-mesh (6 holes, in PBEsol); by 0.04 eV on average and 0.14 at most with a cutoff of 600 eV and exact projectors (6 holes, in r²SCAN). At the top of a tall species the holes' distance moved one by 0.11 eV. No thicker slab of a metal was tested. No shift of a surface species from a free molecule was checked against measurements, and such a one also has the error of the face's vacuum level. The lines are for this coverage, and include the field of the species in the other cells. In three PBEsol tests outside metals, a quarter of the coverage moved a line by 0.14 to 0.37 eV, or 14 to 27% of the species' change to the vacuum level. A line also depends on its structure: bonds 0.02 Å shorter moved one molecule's Hf 4f by 0.22 eV.", "substrate": {"about": "Its own lines are of a hole in a supercell of 96 atoms of the bulk crystal, at the slab's calculated lattice. The scales' crystals have lattices of their own, so even a pure metal's line can differ a little from the one that sets its scale.", "binding_energy_eV": {"Ru 3d5/2": {"r²SCAN": 279.99, "RPBE": 280.0, "PBEsol": 279.99}}, "clean_face's_work_function_eV": {"r²SCAN": 5.0, "RPBE": 4.84, "PBEsol": 5.03}, "work_function_with_the_species_in_r²SCAN_eV": 5.14}, "lines": [{"line": "O 1s", "atom": "O1", "which_is": "O in C2H2F3O2, bonded to C, and to 3 Ru of the surface", "atoms_like_it_with_itself": 1, "bond_lengths_ang": {"C": [1.41], "surface Ru": [2.15, 2.19, 2.19]}, "height_over_the_clean_face's_outermost_heavy_atom_ang": 1.6, "binding_energy_eV": {"r²SCAN": 531.32, "RPBE": 531.33, "PBEsol": 531.56}, "shifts": [{"from": "free CF3COOH's O bonded to C", "eV": {"RPBE": -3.12, "PBEsol": -2.89}, "initial-state_part_in_r²SCAN_eV": 1.0, "final-state_part_in_r²SCAN_eV": -4.14}], "in_r²SCAN": {"bader_charge_without_and_with_the_hole_e": [-1.08, -0.71], "species'_gain_of_bader_electrons_with_the_hole": 0.52, "correction_for_the_hole's_images_already_included_eV": -0.02}}, {"line": "F 1s", "atom": "F2", "which_is": "F in C2H2F3O2, bonded to C", "atoms_like_it_with_itself": 3, "bond_lengths_ang": {"C": [1.34]}, "height_over_the_clean_face's_outermost_heavy_atom_ang": 3.5, "binding_energy_eV": {"r²SCAN": 687.73, "RPBE": 687.69, "PBEsol": 687.7}, "shifts": [{"from": "free CF3COOH's F bonded to C", "eV": {"r²SCAN": -1.84, "RPBE": -1.83, "PBEsol": -1.81}, "initial-state_part_in_r²SCAN_eV": -0.14, "final-state_part_in_r²SCAN_eV": -1.7}], "in_r²SCAN": {"bader_charge_without_and_with_the_hole_e": [-0.66, 0.06], "species'_gain_of_bader_electrons_with_the_hole": 0.28, "range_of_the_like_atoms'_initial-state_shifts_from_this_one_eV": [-0.04, 0.02], "correction_for_the_hole's_images_already_included_eV": -0.25}}, {"line": "C 1s", "atom": "C3", "which_is": "C in C2H2F3O2, bonded to H, 2 O and C", "atoms_like_it_with_itself": 1, "bond_lengths_ang": {"H": [1.1], "O": [1.38, 1.41], "C": [1.53]}, "height_over_the_clean_face's_outermost_heavy_atom_ang": 2.9, "binding_energy_eV": {"r²SCAN": 288.0, "RPBE": 287.88, "PBEsol": 287.92}, "shifts": [{"from": "free CF3COOH's C bonded to 2 O and C", "eV": {"r²SCAN": -3.4, "RPBE": -3.3, "PBEsol": -3.29}, "initial-state_part_in_r²SCAN_eV": -0.54, "final-state_part_in_r²SCAN_eV": -2.86}], "in_r²SCAN": {"bader_charge_without_and_with_the_hole_e": [1.12, 0.0], "species'_gain_of_bader_electrons_with_the_hole": 0.43, "correction_for_the_hole's_images_already_included_eV": -0.1}}, {"line": "O 1s", "atom": "O4", "which_is": "O in C2H2F3O2, bonded to H and C", "atoms_like_it_with_itself": 1, "bond_lengths_ang": {"H": [0.97], "C": [1.38]}, "height_over_the_clean_face's_outermost_heavy_atom_ang": 3.4, "binding_energy_eV": {"r²SCAN": 533.08, "RPBE": 533.05, "PBEsol": 533.05}, "shifts": [{"from": "free CF3COOH's O bonded to H and C", "eV": {"r²SCAN": -3.29, "RPBE": -3.28, "PBEsol": -3.24}, "initial-state_part_in_r²SCAN_eV": -1.05, "final-state_part_in_r²SCAN_eV": -2.24}], "in_r²SCAN": {"bader_charge_without_and_with_the_hole_e": [-1.18, -0.82], "species'_gain_of_bader_electrons_with_the_hole": 0.39, "correction_for_the_hole's_images_already_included_eV": -0.12}}, {"line": "C 1s", "atom": "C5", "which_is": "C in C2H2F3O2, bonded to 3 F and C", "atoms_like_it_with_itself": 1, "bond_lengths_ang": {"F": [1.34, 1.34, 1.34], "C": [1.53]}, "height_over_the_clean_face's_outermost_heavy_atom_ang": 3.7, "binding_energy_eV": {"r²SCAN": 291.97, "RPBE": 291.73, "PBEsol": 291.77}, "shifts": [{"from": "free CF3COOH's C bonded to 3 F and C", "eV": {"r²SCAN": -2.15, "RPBE": -2.15, "PBEsol": -2.12}, "initial-state_part_in_r²SCAN_eV": -0.31, "final-state_part_in_r²SCAN_eV": -1.84}], "in_r²SCAN": {"bader_charge_without_and_with_the_hole_e": [1.88, 0.88], "species'_gain_of_bader_electrons_with_the_hole": 0.4, "correction_for_the_hole's_images_already_included_eV": -0.19}}, {"line": "Ru 3d5/2", "atom": "Ru6", "which_is": "surface Ru bonded to 2 H and 9 Ru, and to O of the species", "atoms_like_it_with_itself": 3, "bond_lengths_ang": {"H": [1.88, 1.9], "Ru": "2.61 to 2.74", "species O": [2.19]}, "height_over_the_clean_face's_outermost_heavy_atom_ang": 0.0, "binding_energy_eV": {"r²SCAN": 279.95, "RPBE": 279.95, "PBEsol": 279.94}, "shifts": [{"from": "the substrate's own line", "eV": {"r²SCAN": -0.05, "RPBE": -0.05, "PBEsol": -0.05}, "initial-state_part_in_r²SCAN_eV": 0.02, "final-state_part_in_r²SCAN_eV": -0.07}], "in_r²SCAN": {"bader_charge_without_and_with_the_hole_e": [0.29, -0.03], "correction_for_the_hole's_images_already_included_eV": 0.0}}], "agreement_of_the_functionals": {"shifts_whose_sign_they_agree_on": 5, "shifts_whose_sign_they_disagree_on": 0, "other_shifts_within_0.1_eV_of_zero_in_one_or_more": 1, "their_mean_span": "0.08 eV, or 3% of the shifts' mean size"}, "clean_face's_top_atoms'_binding_energies_in_r²SCAN_eV": ["Ru bonded to 3 H and 9 Ru, 0.0 Å deep: 279.77", "Ru bonded to 12 Ru, 2.1 Å deep: 280.10"], "structure": {"about": "In Å, with z along the outward normal. The atoms with lines are numbered, and the rest of the species and the slab's nearest atoms follow.", "cell_ang": [[10.788, 0.0, 0.0], [-5.394, 9.343, 0.0], [0.0, 0.0, 22.0]], "atoms": ["O1 0.00 0.00 0.00", "F2 1.30 -1.57 1.94", "C3 -0.25 0.15 1.38", "O4 -1.30 -0.65 1.80", "C5 0.98 -0.29 2.18", "Ru6 1.33 0.75 -1.56", "H -0.42 1.22 1.57", "F 0.76 -0.15 3.49", "F 2.04 0.47 1.85", "H -2.12 -0.30 1.44", "H 2.74 -0.03 -0.58", "H 1.36 2.35 -0.55", "H -2.70 -0.02 -0.57", "Ru -1.29 0.73 -1.56", "Ru 0.01 -1.55 -1.55", "H -1.33 2.33 -0.56", "Ru 2.71 1.54 -3.64", "Ru 1.36 -0.80 -3.68", "Ru 0.01 1.54 -3.69", "H 1.37 -2.38 -0.57", "Ru 0.02 3.12 -1.57", "Ru 2.73 -1.59 -1.58", "Ru 4.08 0.75 -1.57", "Ru 2.72 3.11 -1.56", "H -1.35 -2.38 -0.55", "H 4.05 2.31 -0.53", "Ru -2.70 -1.60 -1.57", "H -4.03 -2.36 -0.53"]}, "run_times": ["the ground state of a slab in VASP, in PBEsol and then RPBE and then r²SCAN (88 atoms): 1,871 s on 16 vCPUs (AMD EPYC).", "a core hole of a slab in VASP, in PBEsol and then RPBE and then r²SCAN, 6 runs (88 atoms): 965 to 2,048 s each on 16 vCPUs (AMD EPYC)."]}